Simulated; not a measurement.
{"formula": "ScVFe2", "space_group": "P4/mmm", "property": "relaxed structure and formation energy", "method": {"name": "r²SCAN", "program": "dft", "known_error": "On magnetic metals in our tests, it missed measured formation enthalpies by 0.08 eV per atom and volumes by 2% on average. Its competing phases and elements may have used any of our builds. Put on one zero, their energies agreed within 0.13 meV per atom in nine of ten, but about one magnetic run in fifty ended in another state."}, "notes": ["A learned potential took the relaxation's first steps, and DFT finished it. No distortion of lower symmetry was looked for, except any that an order of spins or orbitals brings, so the crystal may be unstable against one.", "The hull is built from a list of measured and predicted phases of these elements, in the same method. Most of those were relaxed by a learned potential and then loosely by DFT, which in a few left the potential's cell as it was.", "In our tests the cohesive energies of 22 transition metals missed by 0.4 eV per atom on average, and a compound carries its elements' errors in proportion.", "The states at the Fermi level are averaged over about 0.1 eV.", "The formation energy is relative to hcp Sc (ferromagnetic in r²SCAN, unlike the real metal; the moments lower that metal by about 40 meV per Sc atom), bcc V and ferromagnetic bcc Fe.", "r²SCAN puts the magnetic metals Cr, Fe and Co too low in energy beside many of their compounds, so one that has been made can seem unstable, most of all where that element is among its competing phases. In our tests, the formation energies of CoSb, Co₂P, Zr₂Co, HfCo₂, FeGe, FeSi and Cr₃Si lay about 0.1 to 0.2 eV per atom above measured ones, but those of Pt's alloys with Cr or Fe (CrPt₃, FePt, FePt₃ and Fe₃Pt) lay about as far below.", "r²SCAN can give a metal moments that are too large, or that the real one lacks, and can choose the wrong order."], "values": {"formation_energy_eV_per_atom": -0.005, "energy_above_hull_meV_per_atom": 126, "cohesive_energy_eV_per_atom": 4.51, "band_gap_eV": 0.0, "states_at_fermi_level_per_eV_per_atom": 0.81, "unenhanced_sommerfeld_coefficient_mJ_per_K2_per_mol_of_atoms": 1.91, "density_g_per_cm3": 5.92, "volume_Å3_per_atom": 14.56, "magnetic_order": "ferrimagnetic", "kind_of_order_is_decided_in_this_method": true, "net_moment_μB_per_formula_unit": 1.85, "dimensions_of_bonding": 3, "is_polar": false, "nearest_neighbours_Å": {"V–Fe": 2.54, "Sc–Fe": 2.8}, "neighbours": {"Sc": "8 Fe at 2.80 Å, 4 Sc at 3.02 Å and 2 V at 3.19 Å", "V": "8 Fe at 2.54 Å, 4 V at 3.02 Å and 2 Sc at 3.19 Å", "Fe": "4 V at 2.54 Å, 5 Fe (1 at 2.75 and 4 at 3.02 Å) and 4 Sc at 2.80 Å"}, "lowest_mixture_of_other_formulas": [{"formula": "ScFe2", "space_group": "Fd-3m", "share_of_atoms": 0.625, "formation_energy_eV_per_atom": -0.164, "structure_is_from": "the Materials Project"}, {"formula": "V3Fe", "space_group": "P4/mmm", "share_of_atoms": 0.333, "formation_energy_eV_per_atom": -0.085, "structure_is_by_analogy": true}, {"formula": "Sc", "share_of_atoms": 0.042}], "energy_above_that_mixture_meV_per_atom": 126}, "structure": {"cell": {"a": 3.019, "c": 6.39}, "sites": [["Sc", "1a", 0, 0, 0], ["V", "1b", 0, 0, 0.5], ["Fe", "2h", 0.5, 0.5, 0.2846]], "relaxed_in": "r²SCAN", "before_relaxation": {"source": "a calculated one from the Alexandria database", "space_group": "P4/mmm", "cell": {"a": 2.939, "c": 6.154}, "sites": [["Sc", "1a", 0, 0, 0], ["V", "1b", 0, 0, 0.5], ["Fe", "2h", 0.5, 0.5, 0.2806]]}}, "notes_on_the_results": {"notes": ["Another structure of this formula, one built by analogy in space group Fm-3m, lies 54 meV per atom above the crystal."]}, "run_times": {"relaxation_and_ground_state": ["The learned potential PET-OMat, first guess at the structure, which DFT may not use (4 atoms): 6 s on 4 vCPUs (AMD EPYC).", "r²SCAN single point (4 atoms, 192 k-points, spin-polarised): 17 s on 4 vCPUs (Intel Xeon).", "r²SCAN relaxation, 2 runs (4 atoms): 10 s (576 k-points, 6 steps) and 20 s (726 k-points, spin-polarised, 8 steps) on 4 vCPUs (AMD EPYC).", "r²SCAN relaxation, 5 runs: from 10 s (4 atoms, 4,046 k-points, 6 steps) to 90 s (8 atoms, 864 k-points, spin-polarised, 11 steps) on 16 vCPUs, summing to 3.2 min.", "r²SCAN single point, 17 runs (light settings): from 7 s (4 atoms, 726 k-points, spin-polarised) to 38 s (8 atoms, 400 k-points, spin-polarised) on 4 vCPUs, summing to 5.3 min.", "r²SCAN single point, 3 runs (8 atoms, spin-polarised): from 9 s (384 k-points, light settings) to 18 s (864 k-points) on 16 vCPUs, summing to 39 s.", "r²SCAN single point with band energies (4 atoms, 3,388 k-points, bands at 325 k-points, spin-polarised): 12 s on 16 vCPUs (AMD EPYC).", "Together these used 89 vCPU-minutes."]}}